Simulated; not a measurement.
{"formula": "ErIrSn", "space_group": "P-62m", "property": "Mössbauer parameters", "of": {"nucleus": "193Ir"}, "method": {"name": "r²SCAN", "program": "our DFT code", "known_error": "These runs use's own PAW data, which differ from the ground state's."}, "notes": ["Spin–orbit coupling is left out, which can move the gradients at and beside Ir and Sn. In our tests it moved some heavy elements' by next to nothing, and Bi's in Bi₂Se₃ by over half.", "The remaining notes are on the crystal's structure and ground state.", "Er is calculated as trivalent, with its 4f electrons held in the core, so their moment and levels are left out. Its PAW file is pslibrary's, regenerated with an added f projector that was set by agreement with VASP.", "The ground state's values with spin–orbit coupling are our DFT code's without it, plus the changes that VASP finds in r²SCAN, since our DFT code can't add it with our PAW files that hold 4f electrons in the core."], "caution": "The crystal's structure or ground state is in some doubt; see the notes after the results.", "values": {"sites": {"Ir1": {"isomer_shift_mm_per_s": 0.28, "quadrupole_splitting_mm_per_s": 2.76, "Vzz_1e21_V_per_m2": 17.9, "asymmetry": 0, "Vzz_axis": "along c"}, "Ir2": {"isomer_shift_mm_per_s": 0.88, "quadrupole_splitting_mm_per_s": 6.41, "Vzz_1e21_V_per_m2": 41.6, "asymmetry": 0, "Vzz_axis": "along c"}}, "mean_isomer_shift_mm_per_s": 0.68}, "structure": {"cell": {"a": 7.452, "c": 3.853}, "sites": [["Er", "3f", 0.4044, 0, 0], ["Ir", "1a", 0, 0, 0], ["Ir", "2d", "1/3", "2/3", 0.5], ["Sn", "3g", 0.7379, 0, 0.5]], "relaxed_in": "r²SCAN", "starting_structure": "a calculated one from the Materials Project"}, "ground_state": {"method": "r²SCAN", "program": "our DFT code", "energy_above_hull_meV_per_atom": 0, "magnetic_order_without_4f_moments": "none"}, "notes_on_the_results": {"notes": ["The parameters are for atoms at rest. Velocities are for the γ ray of 73 keV. The splitting has the sign of eQVzz, for the ground level's tabulated quadrupole moment Q of +751 mb (Stone, IAEA, INDC(NDS)-0833, 2021). A site's number counts its element's sites in the structure's order.", "By Löwdin's projections in our DFT code, Ir1's d orbitals hold 8.17 electrons, and dxy + dx²−y² − (dxz + dyz)/2 − dz² is +0.08, with z along the axis of Vzz; Ir2's d orbitals hold 8.19 electrons, and dxy + dx²−y² − (dxz + dyz)/2 − dz² is −0.05, with z along the axis of Vzz. These counts move charge from anions to cations, so they compare only between sites with like neighbours, and to about 0.03 electron. A positive imbalance makes Vzz more positive, but uneven p orbitals, which aren't counted, often outweigh it.", "The isomer shift is against Ir metal, from the density at the nucleus by a straight line that is fitted to the measured shifts of 7 sites. So few sites make the known error itself unsure, and five of them are complex ions, which we calculated in salts of our own choice. Any hyperfine field from the 4f moments of Er is left out.", "The remaining notes are on the crystal's structure and ground state.", "Learned potentials relaxed some other structures of this formula and put them higher, and DFT didn't calculate them, so one may still be lower."]}, "run_times": {"this_property": ["Our DFT code, r²SCAN single point with electric field gradients (9 atoms, 2,541 k-points): 3.4 min on 4 vCPUs (Intel Xeon).", "Our DFT code, r²SCAN single point with electric field gradients on a coarser k-mesh as a check (9 atoms, 1,377 k-points): 50 s on 4 vCPUs (Intel Xeon).", "Our DFT code, r²SCAN single point (9 atoms, 637 k-points): 29 s on 4 vCPUs (AMD EPYC).", "Together these used 19 vCPU-minutes."]}}